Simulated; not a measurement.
{"formula": "KMo3O9", "space_group": "C2/m", "property": "relaxed structure and ground state", "method": {"name": "B3LYP", "program": "dft", "in_general": "The crystal is relaxed with density functional theory in a plane-wave PAW code, using B3LYP, a hybrid functional that was fitted to molecules, with a fifth of exact exchange, with spin. DFT starts from a learned potential's guess (PET-MAD or PET-OMat) where that lies near the starting structure, and from the starting structure too where the guess goes far. A few collinear magnetic orders are tried wherever a moment survives, and the relaxation keeps the starting symmetry unless such an order lowers it. All this is at 0 K, for perfectly ordered crystals, without zero-point energy, spin–orbit coupling, a Hubbard U or long-range dispersion forces. Here r²SCAN relaxes each crystal first and searches its magnetic orders. B3LYP then relaxes it again on a coarser k-mesh, and its energy is corrected to the usual mesh by the change that r²SCAN shows between the two. In HSE06, where we tested it, that leaves an error of about 2 meV per atom in an insulator, and up to 20 in a metal. Where both functionals give a crystal no moments and a gap of over 0.15 eV, and r²SCAN shows that the coarser mesh displaces its structure, that is corrected in the same way."}, "values": {"volume_Å3_per_atom": 14.82, "density_g_per_cm3": 4.06, "formation_energy_eV_per_atom": -2.152, "band_gap_eV": 1.45, "least_direct_gap_eV": 1.47, "magnetic_order": "none"}, "structure": {"cell": {"a": 15.555, "b": 7.662, "c": 6.473, "beta": 92.7}, "sites": [["K", "4i", 0.2035, 0, 0.8396], ["Mo", "4i", 0.3801, 0, 0.3673], ["Mo", "8j", 0.0562, 0.2397, 0.2636], ["O", "4g", 0, 0.2418, 0], ["O", "4i", 0.035, 0, 0.2933], ["O", "4i", 0.2858, 0, 0.4892], ["O", "4i", 0.3508, 0, 0.1112], ["O", "4i", 0.4622, 0, 0.6976], ["O", "8j", 0.0794, 0.2656, 0.5824], ["O", "8j", 0.1589, 0.2332, 0.1965]], "relaxed_in": "B3LYP", "starting_structure": "a measured one from the Crystallography Open Database", "before_relaxation": {"space_group": "C2/m", "cell": {"a": 14.299, "b": 7.737, "c": 6.394, "beta": 92.62}, "sites": [["K", "4i", 0.183, 0, 0.8351], ["Mo", "4i", 0.377, 0, 0.3594], ["Mo", "8j", 0.0601, 0.2396, 0.269], ["O", "4g", 0, 0.2415, 0], ["O", "4i", 0.0401, 0, 0.2951], ["O", "4i", 0.2739, 0, 0.4824], ["O", "4i", 0.3473, 0, 0.0967], ["O", "4i", 0.4615, 0, 0.6897], ["O", "8j", 0.0835, 0.2622, 0.5911], ["O", "8j", 0.1726, 0.2412, 0.2037]]}}, "measured": ["Measured at an unlisted temperature: a = 14.299 Å, b = 7.737 Å, c = 6.394 Å and β = 92.62° (Zeitschrift für Naturforschung B 32, 365, 1977; COD 7221173). The relaxed volume is 9.1% larger. In the measured cell, the relaxed fractional coordinates put every atom within 0.30 Å of its measured place."], "notes_on_the_results": {"notes": ["Relaxed KMo₃O₉: space group C2/m, 26 atoms in the primitive cell, 14.82 Å³ per atom, 4.06 g/cm³", "Neighbours: K has 8 O at 2.66 to 3.22 Å [3 more O at 3.77 to 3.85 Å]. Mo1 has 6 O (2 at 1.70, 2 at 1.93 and 2 at 2.44 to 2.51 Å, the nearest two 105° apart) [MoO₆ octahedron, uneven bonds, angles 71 to 105°]. Mo2 has 6 O (5 at 1.68 to 2.09 and 1 at 2.38 Å) [MoO₆ octahedron, uneven bonds, angles 72 to 102°]. O1 and O2 have 2 Mo at 1.88 Å (156 to 179° apart). O3 and O4 have 1 Mo at 1.70 Å and 1 K at 2.66 to 2.82 Å. O5 has 4 Mo (2 at 2.03, 1 at 2.44 and 1 at 2.51 Å, the nearest two 158° apart). O6 has 3 Mo (1 at 1.93, 1 at 2.09 and 1 at 2.38 Å, the nearest two 107° apart) and 1 K at 3.22 Å. O7 has 1 Mo at 1.68 Å and 2 K at 2.98 and 3.03 Å. The shortest Mo–Mo distance is 3.23 Å.", "Formation energy: −2.152 eV per atom, from bcc K (space group Im-3m), bcc Mo (space group Im-3m) and O₂ molecules.", "Magnetism: no moments. No lower state with moments came from a search in r²SCAN, or from a start with high spins in B3LYP.", "r²SCAN had relaxed the crystal to 13.74 Å³ per atom.", "Band gap (B3LYP): 1.45 eV, indirect, from the zone-boundary point k = (0.5, 0.5, 0) to a point near k = (0, 0.5, 0.25). The least direct gap is 1.47 eV, at the zone-boundary point k = (0.5, 0.5, 0). On this structure r²SCAN's gap is 0.75 eV, and its least direct gap is 0.77 eV. Here k is in the reciprocal axes of the conventional cell."]}, "run_times": {"this_calculation": ["The learned potential PET-MAD, first guess at the structure, which DFT may not use (26 atoms): 11 s on 4 vCPUs (Intel Xeon).", "r²SCAN single point, 3 runs (26 atoms): from 9 s (120 k-points) to 11 s (30 k-points, spin-polarised) on 16 vCPUs, summing to 29 s.", "r²SCAN single point, 3 runs (26 atoms): from 8 s (24 k-points, light settings) to 22 s (24 k-points, spin-polarised, light settings) on 4 vCPUs (AMD EPYC), summing to 39 s.", "r²SCAN relaxation (26 atoms, 30 k-points, 7 steps): 12 s on 16 vCPUs (AMD EPYC).", "B3LYP single point, 2 runs (26 atoms, 30 k-points): 41 s and 3.0 min (spin-polarised) on 16 vCPUs.", "B3LYP single point (26 atoms, 48 k-points): 21 s on 32 vCPUs (AMD EPYC).", "B3LYP single point, 2 runs (26 atoms, 30 k-points): 3.0 min and 11 min (spin-polarised) on 16 vCPUs (AMD EPYC).", "PBEsol+U single point (26 atoms, 9 k-points, spin-polarised): 11 s on 4 vCPUs (AMD EPYC).", "PBEsol+U search for the lowest filling of the orbitals (26 atoms, 9 k-points, spin-polarised, light settings): 3.6 min on 4 vCPUs (AMD EPYC).", "PBEsol+U single point (26 atoms, 9 k-points, spin-polarised): 8 s on 4 vCPUs (AMD EPYC).", "B3LYP relaxation, 2 runs (26 atoms, 30 k-points): 54 s (2 steps) and 2.5 min (10 steps) on 16 vCPUs (AMD EPYC).", "r²SCAN single point with band energies, 2 runs (26 atoms, 60 k-points): 14 s (bands at 53 k-points) and 16 s (bands at 117 k-points) on 16 vCPUs (AMD EPYC).", "B3LYP single point with band energies (26 atoms, 48 k-points, bands at 3 k-points): 40 s on 32 vCPUs (AMD EPYC).", "Together these used 6.7 vCPU-hours."]}}